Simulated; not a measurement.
{"formula": "Pd6PtAu3", "space_group": "Pbam", "property": "Mössbauer parameters", "of": {"nucleus": "197Au"}, "method": {"name": "r²SCAN", "program": "dft", "known_error": "Those of linear gold(I) were 11 to 38% too small, and those of square-planar gold(III) up to 1.9 mm/s off, most of all where the measured one is near zero. These runs use the DFT code's usual PAW data, as the ground state did."}, "notes": ["The hyperfine field rests on the calculated magnetic order, leaves out its orbital and dipolar parts, which can be as large, and isn't given as a value. It has hardly been tested at this nucleus, and may be several times off.", "Spin–orbit coupling is left out, which can move the gradients at and beside Pt and Au. In our tests it moved some heavy elements' by next to nothing, and Bi's in Bi₂Se₃ by over half.", "The gradients are those of the magnetic state, whose order, uneven filling of the orbitals or slight distortion can give a site a gradient or an asymmetry that the structure's symmetry forbids."], "caution": "The crystal's structure or ground state is in some doubt; see the notes after the results.", "values": {"sites": {"Au1": {"isomer_shift_mm_per_s": null, "quadrupole_splitting_mm_per_s": -0.27, "Vzz_1e21_V_per_m2": -2.52, "asymmetry": 0.3, "Vzz_axis": "at 41° to its shortest bond (to Pd)", "contact_hyperfine_field_T": null}, "Au2": {"isomer_shift_mm_per_s": null, "quadrupole_splitting_mm_per_s": -0.3, "Vzz_1e21_V_per_m2": -2.85, "asymmetry": 0.14, "Vzz_axis": "along c (towards a neighbouring Au)", "contact_hyperfine_field_T": null}}}, "structure": {"cell": {"a": 4.841, "b": 23.1, "c": 2.82}, "sites": [["Pd", "4g", 0.1728, 0.304, 0], ["Pd", "4g", 0.1713, 0.5994, 0], ["Pd", "4h", 0.167, 0.9017, 0.5], ["Pt", "2a", 0, 0, 0], ["Au", "2d", 0, 0.5, 0.5], ["Au", "4h", 0.1719, 0.1999, 0.5]], "relaxed_in": "r²SCAN", "starting_structure": "a calculated one from the Alexandria database"}, "ground_state": {"method": "r²SCAN", "program": "dft", "energy_above_hull_meV_per_atom": 47, "magnetic_order": "ferromagnetic", "kind_of_order_is_decided_in_this_method": false}, "notes_on_the_results": {"notes": ["The parameters are for atoms at rest. Velocities are for the γ ray of 77.3 keV. The splitting has the sign of eQVzz, for the ground level's tabulated quadrupole moment Q of +547 mb (Stone, IAEA, INDC(NDS)-0833, 2021). A site's number counts its element's sites in the structure's order.", "At Au1 the isomer shift comes out as +0.18 mm/s.", "At Au1 the calculation gives a contact hyperfine field of −9.8 T, counted as positive along the crystal's net spin moment.", "At Au2 the isomer shift comes out as +0.54 mm/s.", "At Au2 the calculation gives a contact hyperfine field of −7.6 T, counted as positive along the crystal's net spin moment.", "By Löwdin's projections in the DFT code, Au1's d orbitals hold 9.69 electrons, and dxy + dx²−y² − (dxz + dyz)/2 − dz² is +0.04, with z along the axis of Vzz; Au2's d orbitals hold 9.73 electrons, and dxy + dx²−y² − (dxz + dyz)/2 − dz² is +0.02, with z along the axis of Vzz. These counts move charge from anions to cations, so they compare only between sites with like neighbours, and to about 0.03 electron. A positive imbalance makes Vzz more positive, but uneven p orbitals, which aren't counted, often outweigh it.", "The isomer shift is against a source in Pt, from the density at the nucleus by a straight line that is fitted to the measured shifts of 12 sites. It misses those by nearly a fifth of their range, so the shift isn't given as a value.", "The remaining notes are on the crystal's structure and ground state.", "The magnetic order is undecided, since the lowest states are too close to rank with confidence. DFT often gives a metal weak moments that the real one lacks, so this one's may not be real.", "Spin–orbit coupling takes the ground state's largest spin moment from 0.33 to 0.20 μB."]}, "run_times": {"this_property": ["r²SCAN single point with electric field gradients (20 atoms, 576 k-points, spin-polarised): 2.2 min on 16 vCPUs (Intel Xeon).", "r²SCAN single point with electric field gradients on a coarser k-mesh as a check (20 atoms, 300 k-points, spin-polarised): 59 s on 16 vCPUs (Intel Xeon).", "r²SCAN single point (20 atoms, 300 k-points, spin-polarised): 2.7 min on 16 vCPUs (Intel Xeon).", "Together these used 93 vCPU-minutes."]}}